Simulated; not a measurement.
{"formula": "K2ZnSn2Se6", "space_group": "P4/ncc", "property": "an insulator's band gap by Slater's half-occupation idea, a semilocal stand-in for GW", "method": {"name": "the DFT-1/2 method, starting from the crystal as relaxed in r²SCAN+rVV10", "program": "VASP 6.6.1; Quantum ESPRESSO 7.5 for the free atoms' tabulated potentials", "run_in": "PBEsol-1/2", "in_general": "Ferreira, Marques and Teles's method (2008) adds to PBEsol the change in an atom's potential on losing half an electron, cut off to give the widest gap. It is self-consistent, without spin–orbit coupling. Against Tran and Blaha's measured gaps (2017), ours average 0.3 eV too wide for 32 semiconductors (at worst 1.0), and too narrow for five wide-gap oxides (0.5), seven wide-gap halides (1.0), and copper(I) oxide and halides (0.9). Quantum ESPRESSO's atomic code gives that change in the potential, and VASP the levels. Our own scripts trim the change, add it to the PAW data, choose the shells and radii, and find the band edges.", "caveats": ["Its base functional and its rule for d shells were kept here partly because the alternatives overshot measured gaps further, and this crystal may have been among those compared."]}, "caution": "Some of these results are doubtful; see the notes after them.", "values": {"band_gap_in_PBEsol-1/2_in_eV": 2.09, "excess_of_the_least_direct_gap_over_the_band_gap_in_PBEsol-1/2_in_eV": 0.03}, "structure": {"origin_choice": 2, "cell": {"a": 8.144, "c": 19.582}, "sites": [["K", "4c", 0.25, 0.25, 0.0242], ["K", "4c", 0.25, 0.25, 0.324], ["Zn", "4b", 0.75, 0.25, 0], ["Sn", "8e", 0.75, 0.25, 0.1613], ["Se", "8f", 0.0838, 0.9162, 0.25], ["Se", "16g", 0.0701, 0.5924, 0.0806]], "relaxed_in": "r²SCAN+rVV10", "starting_structure": "a measured one from the Crystallography Open Database"}, "notes_on_the_results": {"notes": ["Band gap in PBEsol-1/2, by VASP, on the structure that r²SCAN+rVV10 gave: 2.09 eV, indirect, from a point near k = (0.22, 0.22, 0) to Γ. At their nearest, the two edges' k-points lie 0.24 Å⁻¹ apart. The least direct gap is 2.12 eV, at Γ. Here k is in the reciprocal axes of the conventional cell.", "In plain PBEsol, the valence top's projection on the atoms' orbitals is 90% Se p. Half an electron was taken from Se 4p.", "The radius was scanned on a coarser k-mesh, where plain PBEsol gives a gap of 1.50 eV. With Se 4p's potential cut off at 1.66, 1.94 and 2.27 Å, the gap is 2.01, 2.09 and 1.99 eV, so 1.93 Å was taken, at the peak of a curve through those.", "With the correction, the projection is 88% Se p at the valence top, and 45% Se p and 43% Sn s at the conduction bottom. Both edges have much Se p in them. The correction lowers all of a shell's orbitals alike, so the method is unreliable for such a gap.", "Band gap in r²SCAN+rVV10 itself, by our DFT code in the ground state: 1.88 eV, indirect, from a point near k = (0.23, 0.23, 0) to Γ."], "on_the_method": {"caveats": ["With the correction, the projection is 88% Se p at the valence top, and 45% Se p and 43% Sn s at the conduction bottom. Both edges have much Se p in them. The correction lowers all of a shell's orbitals alike, so the method is unreliable for such a gap."]}}, "run_times": {"this_calculation": ["VASP, PBEsol-1/2 ground state and band-edge search, with the coarser runs that choose the correction (44 atoms, 8 k-points): 70 min on 60 vCPUs (AMD EPYC)."]}}